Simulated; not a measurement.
{"conductor": "Ir (fcc)", "boundary": "Σ19 (532)[-111] symmetric tilt boundary", "disorientation_deg": 46.8, "series": ["The resistance of grain boundaries in Ir (fcc): symmetric tilt about [-111]", "The resistance of the Σ19 (532)[-111] symmetric tilt boundary in cubic conductors"], "method": "Landauer transmission at zero bias between two semi-infinite perfect crystals, from plane-wave PAW DFT in our DFT code, in r²SCAN, PBEsol, LAK (the meta-GGA of Lebeda, Aschebrock and Kümmel) and PBEsol+SOC (with spin–orbit coupling), all on one structure. The junction's potential comes from a slab of 154 atoms, with about 15 Å or more of each crystal, k-points that span 38 Å or more, a Gaussian smearing of 0.1 eV and no search for lower electronic states. In r²SCAN, PBEsol and LAK the program then solved that slab again with Fermi–Dirac occupations at 300 K, on k-points that it chose for an error of 1% in the resistance (146 inequivalent ones in r²SCAN, where the table of runs counts the first run's). Each crystal's potential comes from a bulk run of its own. The plane waves fade out smoothly around 570 eV in r²SCAN, 330 eV in PBEsol, 570 eV in LAK and 330 eV in PBEsol+SOC. The conductance per area, G, is averaged over the electrons' energies at 300 K, with the atoms at rest, and is summed over 378 inequivalent k-points in r²SCAN, which the program refined. With G₁ and G₂ the perfect crystals' ballistic conductances, the specific resistance is 1/G − (1/G₁ + 1/G₂)/2, a formula that takes the arriving electrons' directions to be randomised. 1 fΩ m² is 10⁻¹⁵ Ω m². In PBEsol+SOC we left out the program's second self-consistent run, at 300 K and on refined k-points.", "structure_found_by": "The clean boundary is flat, ordered and at 0 K. 569 trials on interatomic potentials, ranked by the learned potential PET-MAD, proposed its forms. r²SCAN relaxed the best in a periodic bicrystal, whose boundaries are about 12 Å apart, and this is the lowest that ended soundly, or the simplest that ties with it. It was then set between two perfect crystals at r²SCAN's lattice, which were held at the offset of that bicrystal's grains, and r²SCAN relaxed the 18 Å between them again, in a slab with about 7 Å or more of each.", "tests": "On 15 ordered grain boundaries in 11 conductors, 25 Å of each crystal in the slab changed the resistance by at most 0.5%. Relaxing a region about 10 Å thicker around each of those boundaries changed its resistance by at most 2%. As a second code, SIESTA with TBtrans repeated 200 of our smaller ordered boundaries in PBEsol, on the same structures and by the same formula. Of those, 95 had a guest, and 183 were drawn at random. It gave no result on 2 more. Our DFT code's whole resistance differed from SIESTA's by a median 1.3%, and by at most 20%.", "lab_check": "This method missed its lab check. As a share of what measured polycrystals show for each boundary crossed, which is itself uncertain by up to twofold, the median resistance of clean coincidence boundaries was about 90% in Al, 20% in Cu and 20% in Ni. Against less certain measurements it was about 50% in Au and 80% in Mo. Aluminium's coherent twin resisted 9 times as much as in its one measurement, in each of two programs. Earlier studies by this method missed too, as real boundaries in bulk metals resisted more than the calculated ones.", "doubts": ["Some of these results are doubtful; see the notes after them."], "results": {"r²SCAN": {"specific_resistance_fOhm_m2": 0.642, "conductance_per_fOhm_m2": 0.8751, "perfect_crystal's_ballistic_conductance_per_fOhm_m2": 2.0, "percent_of_channels_reflected": 56.2, "program's_estimate_of_the_k_sum's_error_in_the_conductance_percent": 0.9}, "PBEsol": {"specific_resistance_fOhm_m2": 0.621, "conductance_per_fOhm_m2": 0.8948, "perfect_crystal's_ballistic_conductance_per_fOhm_m2": 2.01, "percent_of_channels_reflected": 55.6, "program's_estimate_of_the_k_sum's_error_in_the_conductance_percent": 0.9}, "LAK": {"specific_resistance_fOhm_m2": 0.681, "conductance_per_fOhm_m2": 0.841, "perfect_crystal's_ballistic_conductance_per_fOhm_m2": 1.97, "percent_of_channels_reflected": 57.2, "program's_estimate_of_the_k_sum's_error_in_the_conductance_percent": 0.9}, "PBEsol+SOC": {"specific_resistance_fOhm_m2": 0.648, "conductance_per_fOhm_m2": 0.8525, "perfect_crystal's_ballistic_conductance_per_fOhm_m2": 1.91, "percent_of_channels_reflected": 55.3, "program's_estimate_of_the_k_sum's_error_in_the_conductance_percent": 0.9}}, "range_across_methods_as_percent_of_their_mean": 9.2, "resistivity_that_one_such_boundary_across_a_line_every_10_nm_would_add_uOhm_cm": {"r²SCAN": 6.42, "PBEsol": 6.21, "LAK": 6.81, "PBEsol+SOC": 6.48}, "copper_calculated_likewise": {"boundary": "Σ19 (532)[-111] symmetric tilt boundary", "specific_resistance_fOhm_m2": {"r²SCAN": 0.162, "PBEsol": 0.161, "LAK": 0.167}, "this_boundary's_over_that": {"r²SCAN": 4.0, "PBEsol": 3.9, "LAK": 4.1}}, "the_boundary": {"about": "In r²SCAN, for the clean boundary in the periodic bicrystal. A bond joins atoms within 3.28 Å. An atom is disturbed if its neighbours lie, as a root mean square, over a tenth of the shortest bond from their places in either grain.", "lattice_constants_A": [3.845, 3.845, 3.845], "energy_J_m2": 1.565, "excess_volume_A3_per_A2": 0.29, "repeat's_area_A2": 45.6, "the_boundary's_plane_is": "a glide plane", "disturbed_atoms_per_nm2": 35.1, "net_bonds_missing_per_nm2": 26.3, "shortest_distances_A": {"bicrystal": {"Ir–Ir": 2.52}, "bulk": {"Ir–Ir": 2.72}}}, "its_electrons": {"method": "r²SCAN", "percent_reflected_at_0.15_eV_below_the_Fermi_level_at_it_and_0.15_eV_above": [56, 56, 56], "least_and_most_Bader_charge_e": {"between_the_crystals": {"Ir": [-0.02, 0.03]}, "in_the_lower_crystal": {"Ir": 0.0}}}, "structure": {"repeat_in_the_plane_A": [[6.6597, 0.0, 0.0], [-2.2199, 6.8422, 0.0]], "lower_crystal": {"fills_the_heights_below_A": 2.953, "vectors_A": [[6.6597, 0.0, 0.0], [-2.2199, 6.8422, 0.0], [0.0, -2.7009, 0.3119]], "atoms_A": [["Ir", 1.665, 1.35, 5.916]]}, "atoms_between_A": [["Ir", 1.665, 5.138, 3.108], ["Ir", 1.663, 2.44, 3.417], ["Ir", -0.561, 6.575, 3.739], ["Ir", -0.558, 3.879, 4.051], ["Ir", 6.1, 1.177, 4.345], ["Ir", 3.878, 5.309, 4.671], ["Ir", 3.879, 2.611, 4.987], ["Ir", 1.66, 6.754, 5.285], ["Ir", 1.656, 4.061, 5.616], ["Ir", 1.661, 1.365, 5.918], ["Ir", -0.562, 5.498, 6.224], ["Ir", -0.562, 2.788, 6.539], ["Ir", 6.101, 0.104, 6.834], ["Ir", 3.879, 4.234, 7.15], ["Ir", 3.89, 1.524, 7.48], ["Ir", 1.664, 5.688, 7.792], ["Ir", 1.66, 2.964, 8.113], ["Ir", 1.673, 0.279, 8.383], ["Ir", -0.551, 4.4, 8.718], ["Ir", -0.536, 1.715, 9.057], ["Ir", 3.872, 5.868, 9.326], ["Ir", 3.875, 3.143, 9.635], ["Ir", 3.897, 0.476, 10.033], ["Ir", 1.701, 4.586, 10.231], ["Ir", 1.725, 1.94, 10.713], ["Ir", -0.593, 6.085, 10.795], ["Ir", -0.71, 3.13, 11.256], ["Ir", 6.138, 0.589, 11.583], ["Ir", 3.945, 4.77, 11.651], ["Ir", 0.615, 4.77, 12.637], ["Ir", 2.808, 0.589, 12.705], ["Ir", 2.62, 3.13, 13.033], ["Ir", 2.736, 6.085, 13.494], ["Ir", 5.055, 1.94, 13.575], ["Ir", 5.031, 4.586, 14.057], ["Ir", 0.567, 0.476, 14.255], ["Ir", 0.545, 3.143, 14.654], ["Ir", 0.542, 5.868, 14.963], ["Ir", 2.793, 1.715, 15.232], ["Ir", 2.779, 4.4, 15.57], ["Ir", 5.003, 0.279, 15.905], ["Ir", 4.99, 2.964, 16.176], ["Ir", -1.666, 5.688, 16.496], ["Ir", 0.56, 1.524, 16.808], ["Ir", 0.549, 4.234, 17.138], ["Ir", 2.771, 0.104, 17.454], ["Ir", 2.768, 2.788, 17.75], ["Ir", 2.768, 5.498, 18.065], ["Ir", 4.991, 1.365, 18.37], ["Ir", 4.986, 4.061, 18.672], ["Ir", -1.67, 6.754, 19.003], ["Ir", 0.549, 2.611, 19.301], ["Ir", 0.548, 5.309, 19.617], ["Ir", 2.77, 1.177, 19.944], ["Ir", 2.772, 3.879, 20.237], ["Ir", 2.769, 6.575, 20.549], ["Ir", 4.993, 2.44, 20.872], ["Ir", -1.665, 5.138, 21.18]], "upper_crystal": {"fills_the_heights_above_A": 21.335, "vectors_A": [[-6.6597, 0.0, 0.0], [2.2199, -6.8422, 0.0], [0.0, 2.7009, 0.3119]], "atoms_A": [["Ir", 2.775, 5.492, 18.06]]}}, "notes_on_the_results": {"doubts": ["In the transmission's longer slab r²SCAN leaves a force of 0.10 eV/Å on a relaxed atom."]}, "run_times": ["r²SCAN relaxation between two leads, in our DFT code (102 atoms): 22 s on one H200.", "r²SCAN transmission in our DFT code (154 atoms): 1,251 s on one H200.", "PBEsol transmission in our DFT code (154 atoms): 356 s on one H200.", "LAK transmission in our DFT code (154 atoms): 3,361 s on one H100.", "transmission in our DFT code, with no result as it passed its time limit: 7,204 s on one H200.", "PBEsol+SOC transmission in our DFT code, in which at least one calculation stopped for want of memory (154 atoms): 914 s on 32 vCPUs (AMD EPYC).", "PBEsol+SOC transmission in our DFT code (154 atoms): 501 s on one H200."]}